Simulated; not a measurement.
{"material": "amorphous SiO₂/largely crystalline HfO₂ with an oxide layer of Tb", "family": "dipole layers between amorphous silica and largely crystalline hafnia", "design": {"dopant": "Tb", "codopant": null, "share": 50}, "added_cations_1e14_per_cm2": {"Tb": 7.26}, "method": "Learned potentials made this structure. NEP89 quenched the two films, and PET-MAD relaxed them, and then, with every mass set to 25 u, melted the middle of the stack at 5000 K, held it at 3200 K for 4.5 ps, cooled it to 1400 K in 9 ps and then to 100 K, and relaxed it. r²SCAN in our DFT code at 500 eV (PAW, Γ point, dipole correction) then relaxed it for up to 12 steps, towards 0.12 eV/Å. Atoms tagged 0 stayed where the potentials put them, and those tagged 2 moved as one body. The undoped stacks' and crystalline oxides' values were calculated beforehand in our DFT code, with the same PAW files. A threshold shift is the vacuum step of a blank, which is the same stack with a layer of HfO₂, less this stack's. The learned potential is poor for open 4f shells, so it melted Y in place of Tb, and only the DFT relaxation tells the two apart. There Tb is trivalent, with its 4f electrons held in the core, so their levels are left out of the gap.", "check_against_measurements": "This method missed its check: for six elements, differences between mean shifts were 0.32 V off, where 0.25 was allowed and predicting no change gives 0.44. That supports a large change's direction, and not its size. The other quantities are unchecked. No measured shift was compared for Tb.", "limits": "There is no silicon channel, gate metal or fixed charge, and the layer was put at the interface by hand. The potentials have no explicit long-range electrostatics. PET-MAD's energies favour large dipoles more than r²SCAN's do, so it probably exaggerates differences between layers. The slab's free faces can set its gap. The melt's height is fixed by an assumed volume for each oxide, which the added thickness mostly repeats.", "note": "This is one small glass. Its step scatters from glass to glass by 0.6 to 1.2 V, depending on the layer, so only the mean of many is a prediction. A state's shares are as our DFT code divides it among the atoms, and another division would give other shares.", "caution": "Some of these results are doubtful; see the notes after them.", "zero_of_the_shifts": "The blank only adds HfO₂ to HfO₂, which should shift nothing, yet its vacuum step lies 0.26 ± 0.05 V from that of the stack with no layer, for an unknown cause. So the zero of these shifts is unsure by about that much, and those from the blank were mostly more negative than the measured ones.", "threshold_shift_of_all_cells_V": {"mean": -0.387, "standard_error": 0.08, "cells": 128, "mean_from_the_stack_with_no_layer": -0.123}, "r2SCAN": {"vacuum_step_hafnia_less_silica_eV": -1.649, "slab_gap_eV": 4.068, "highest_filled_state_shares": {"O": 0.95, "Si": 0.04, "Hf": 0.0, "Tb": 0.01}, "lowest_empty_state_shares": {"O": 0.43, "Si": 0.0, "Hf": 0.55, "Tb": 0.02}, "threshold_shift_V": 0.26, "largest_force_left_eV_per_angstrom": 0.102, "dopants": {"Tb": {"effective_coordination_number": 5.09, "oxygen_bond_angstrom": 2.244, "share_of_its_oxygens_on_Si": 0.41, "share_of_its_oxygens_on_Hf": 0.59}}, "Si_O_Si_bridges": 44, "oxygens_on_one_Si": 10, "O_O_bonds": 0}, "structure_from_the_learned_potentials": {"cell_angstrom": [10.5, 10.5, 29.0], "elements": "O O O Si O O Si Si O O O O O O Si O O Si Si O O O Si O O Si Si Si Si O O O Si Si O O O O O O O O O Si O Si O O O O O O Si Si Si O Si O Si O Si O O Si O Si Si O O O O O O O Hf O O O Hf O O O Hf O O O O Hf Hf Hf O Hf Hf Hf O Hf Hf O Hf O Hf Hf O O O Hf Hf O O O O O Hf O O O Hf O O O Hf Hf O Hf O Hf Hf O O O O O O O O O Hf O O O O O O O O Tb Tb O O Tb Tb Tb O O Tb O O O Tb O O Tb O O", "tags": "00101011101100111000011000001111010101111000110011001100011111110000110021212221121112122211212111211121221221111212221222212111111222112222121211111111111111111111", "positions_angstrom": [[1.993, 1.491, 8.754], [4.124, 2.274, 7.358], [2.46, 9.73, 12.827], [9.264, 4.665, 5.833], [8.83, 9.316, 10.055], [5.684, 2.677, 5.326], [4.78, 9.931, 9.457], [3.882, 3.111, 11.152], [7.672, 1.108, 9.892], [8.797, 4.752, 7.388], [7.036, 8.394, 12.507], [0.687, 6.122, 10.038], [2.145, 7.383, 7.818], [10.11, 0.345, 8.51], [7.002, 5.535, 10.603], [0.188, 0.274, 11.164], [3.597, 3.492, 9.588], [0.971, 0.713, 7.747], [4.201, 2.12, 5.752], [4.209, 0.537, 5.39], [8.827, 8.846, 5.843], [6.28, 0.37, 12.302], [8.569, 0.068, 9.081], [0.707, 1.694, 6.464], [6.186, 9.282, 5.822], [2.077, 8.446, 6.585], [9.853, 7.606, 6.153], [4.667, 9.713, 6.21], [6.478, 1.418, 11.039], [7.55, 7.028, 10.447], [10.207, 3.217, 12.136], [6.771, 4.716, 9.202], [0.854, 7.152, 8.782], [8.844, 3.325, 11.279], [7.365, 2.613, 7.457], [5.618, 6.107, 11.348], [4.688, 10.034, 7.799], [3.409, 9.468, 10.268], [10.337, 8.227, 11.826], [0.878, 8.574, 9.641], [4.575, 8.068, 12.237], [10.065, 7.369, 7.779], [2.804, 2.816, 5.179], [7.881, 3.848, 8.375], [5.246, 0.869, 10.01], [8.91, 0.741, 14.786], [1.689, 9.894, 7.19], [1.978, 3.761, 7.456], [2.997, 1.905, 11.601], [7.922, 4.702, 11.686], [3.549, 8.567, 5.91], [7.71, 10.076, 7.846], [3.182, 8.82, 11.746], [0.75, 6.875, 11.519], [2.926, 2.761, 8.325], [8.186, 3.61, 5.16], [1.425, 3.113, 6.07], [5.805, 8.767, 9.974], [6.831, 9.781, 13.351], [6.054, 9.87, 14.737], [6.203, 7.784, 11.213], [8.476, 10.001, 13.766], [7.764, 2.281, 11.926], [10.332, 9.353, 10.614], [9.304, 6.249, 5.417], [7.235, 2.443, 5.835], [7.643, 9.903, 6.236], [7.726, 0.898, 5.544], [8.897, 3.401, 9.633], [3.49, 4.435, 12.038], [0.268, 4.088, 5.5], [0.856, 7.983, 5.601], [8.317, 4.774, 23.787], [0.227, 8.261, 20.196], [1.772, 3.022, 23.411], [2.834, 1.061, 16.616], [8.314, 1.275, 23.783], [0.301, 10.023, 22.026], [9.687, 8.272, 22.312], [7.609, 6.634, 17.571], [5.144, 2.519, 15.094], [0.299, 3.024, 22.024], [6.135, 9.951, 19.695], [9.925, 1.25, 20.184], [1.936, 1.586, 19.64], [3.024, 10.029, 21.828], [5.656, 8.084, 19.97], [1.773, 10.022, 23.414], [1.773, 6.521, 23.407], [7.024, 6.522, 23.415], [5.361, 5.458, 14.219], [3.555, 0.954, 18.568], [4.439, 8.274, 22.31], [6.479, 6.169, 15.839], [3.067, 8.274, 23.78], [8.913, 0.992, 18.297], [0.826, 6.368, 19.714], [5.1, 6.063, 17.566], [7.02, 3.022, 23.412], [2.091, 2.701, 14.312], [0.513, 3.073, 19.786], [3.51, 4.95, 18.422], [0.624, 1.273, 23.84], [10.297, 6.167, 18.039], [3.067, 4.772, 23.778], [9.687, 1.272, 22.312], [1.01, 10.105, 19.839], [5.876, 8.276, 23.84], [5.549, 3.021, 22.022], [0.162, 10.387, 18.046], [7.457, 4.493, 15.915], [0.514, 8.256, 15.43], [8.878, 4.851, 17.415], [3.026, 6.524, 21.824], [7.151, 1.918, 18.117], [5.552, 6.524, 22.025], [4.434, 1.272, 22.312], [0.626, 4.775, 23.837], [1.965, 4.471, 19.634], [8.275, 10.023, 21.829], [7.022, 10.023, 23.412], [9.685, 4.773, 22.312], [8.317, 8.272, 23.785], [3.325, 2.829, 15.794], [0.626, 8.27, 23.838], [6.359, 6.338, 19.115], [3.884, 6.074, 12.977], [9.837, 3.024, 18.117], [2.636, 9.697, 18.858], [8.628, 0.306, 16.346], [4.925, 4.943, 19.996], [8.274, 6.523, 21.829], [0.302, 6.522, 22.018], [5.875, 4.772, 23.837], [10.212, 5.027, 15.674], [4.263, 2.936, 18.073], [4.438, 4.772, 22.308], [5.873, 1.272, 23.838], [3.02, 3.018, 21.825], [3.066, 1.274, 23.788], [7.945, 9.975, 19.098], [8.271, 3.026, 21.828], [2.396, 5.901, 14.27], [5.553, 10.024, 22.019], [10.046, 4.808, 20.28], [1.391, 1.148, 12.624], [9.444, 7.8, 13.909], [5.238, 10.365, 17.948], [7.73, 7.191, 14.848], [6.273, 0.918, 16.223], [1.326, 6.381, 16.339], [6.582, 3.422, 13.664], [2.336, 7.302, 11.725], [4.934, 1.149, 20.188], [6.119, 3.073, 19.637], [2.354, 6.657, 18.37], [7.501, 4.64, 19.075], [7.852, 1.939, 14.642], [0.707, 4.331, 13.851], [0.08, 6.05, 12.71], [0.011, 0.871, 14.617], [1.08, 10.183, 16.151], [2.649, 4.508, 16.644], [5.506, 2.846, 11.492]]}, "structure_after_r2SCAN": {"cell_angstrom": [10.5, 10.5, 29.0], "elements": "O O O Si O O Si Si O O O O O O Si O O Si Si O O O Si O O Si Si Si Si O O O Si Si O O O O O O O O O Si O Si O O O O O O Si Si Si O Si O Si O Si O O Si O Si Si O O O O O O O Hf O O O Hf O O O Hf O O O O Hf Hf Hf O Hf Hf Hf O Hf Hf O Hf O Hf Hf O O O Hf Hf O O O O O Hf O O O Hf O O O Hf Hf O Hf O Hf Hf O O O O O O O O O Hf O O O O O O O O Tb Tb O O Tb Tb Tb O O Tb O O O Tb O O Tb O O", "tags": "00101011101100111000011000001111010101111000110011001100011111110000110021212221121112122211212111211121221221111212221222212111111222112222121211111111111111111111", "positions_angstrom": [[1.993, 1.491, 8.754], [4.124, 2.274, 7.358], [2.566, 9.586, 12.912], [9.264, 4.665, 5.833], [8.804, 9.286, 10.047], [5.684, 2.677, 5.326], [4.808, 9.896, 9.437], [4.023, 3.049, 11.104], [7.759, 1.159, 9.815], [8.797, 4.752, 7.388], [7.146, 8.246, 12.31], [0.734, 6.074, 9.989], [2.145, 7.383, 7.818], [10.11, 0.345, 8.51], [7.104, 5.447, 10.56], [0.172, 0.183, 11.166], [3.628, 3.483, 9.581], [0.971, 0.713, 7.747], [4.201, 2.12, 5.752], [4.209, 0.537, 5.39], [8.827, 8.846, 5.843], [6.479, 0.29, 12.194], [8.596, 0.046, 9.06], [0.707, 1.694, 6.464], [6.186, 9.282, 5.822], [2.077, 8.446, 6.585], [9.853, 7.606, 6.153], [4.667, 9.713, 6.21], [6.592, 1.387, 10.974], [7.594, 6.928, 10.232], [10.391, 3.167, 12.008], [6.737, 4.606, 9.216], [0.854, 7.152, 8.782], [8.998, 3.295, 11.203], [7.365, 2.613, 7.457], [5.728, 6.024, 11.292], [4.688, 10.034, 7.799], [3.457, 9.468, 10.314], [10.358, 8.1, 11.787], [0.869, 8.56, 9.632], [4.673, 7.979, 12.182], [10.065, 7.369, 7.779], [2.804, 2.816, 5.179], [7.881, 3.848, 8.375], [5.352, 0.801, 9.978], [9.135, 0.438, 14.61], [1.689, 9.894, 7.19], [1.978, 3.761, 7.456], [3.196, 1.797, 11.538], [8.075, 4.678, 11.64], [3.549, 8.567, 5.91], [7.71, 10.076, 7.846], [3.267, 8.723, 11.752], [0.846, 6.805, 11.468], [2.926, 2.761, 8.325], [8.186, 3.61, 5.16], [1.425, 3.113, 6.07], [5.798, 8.661, 9.849], [7.008, 9.616, 13.158], [6.199, 9.635, 14.52], [6.29, 7.69, 11.045], [8.656, 9.781, 13.532], [7.94, 2.242, 11.865], [10.298, 9.269, 10.625], [9.304, 6.249, 5.417], [7.235, 2.443, 5.835], [7.643, 9.903, 6.236], [7.726, 0.898, 5.544], [8.978, 3.426, 9.57], [3.584, 4.328, 12.048], [0.268, 4.088, 5.5], [0.856, 7.983, 5.601], [8.766, 4.292, 23.482], [0.583, 7.809, 19.89], [2.222, 2.539, 23.106], [3.387, 0.657, 16.349], [8.764, 0.792, 23.478], [0.751, 9.54, 21.721], [10.137, 7.789, 22.007], [8.006, 6.263, 17.431], [5.441, 2.298, 14.87], [0.749, 2.541, 21.719], [6.566, 9.5, 19.426], [10.311, 0.779, 19.858], [2.317, 1.104, 19.357], [3.474, 9.547, 21.523], [6.036, 7.66, 19.765], [2.223, 9.54, 23.108], [2.223, 6.038, 23.102], [7.474, 6.04, 23.11], [5.612, 5.3, 14.13], [3.955, 0.485, 18.318], [4.889, 7.792, 22.004], [6.771, 5.943, 15.748], [3.517, 7.792, 23.474], [9.273, 0.536, 17.961], [1.209, 5.901, 19.495], [5.485, 5.724, 17.449], [7.47, 2.539, 23.107], [2.296, 2.381, 14.26], [0.884, 2.598, 19.463], [3.903, 4.561, 18.222], [1.074, 0.791, 23.534], [10.657, 5.756, 17.845], [3.517, 4.289, 23.473], [10.137, 0.79, 22.007], [1.335, 9.652, 19.422], [6.326, 7.794, 23.535], [5.999, 2.539, 21.716], [0.573, 10.048, 17.601], [7.805, 4.283, 15.626], [0.812, 7.948, 15.309], [9.263, 4.47, 17.153], [3.476, 6.042, 21.518], [7.532, 1.49, 17.878], [6.002, 6.042, 21.72], [4.884, 0.789, 22.007], [1.076, 4.293, 23.532], [2.341, 3.994, 19.354], [8.725, 9.54, 21.523], [7.472, 9.54, 23.107], [10.135, 4.29, 22.007], [8.767, 7.79, 23.48], [3.662, 2.509, 15.621], [1.076, 7.787, 23.533], [6.793, 5.899, 18.982], [4.168, 5.977, 12.918], [10.218, 2.601, 17.792], [2.978, 9.247, 18.476], [8.781, -0.155, 16.089], [5.326, 4.49, 19.782], [8.724, 6.04, 21.524], [0.751, 6.039, 21.713], [6.325, 4.29, 23.531], [10.573, 4.746, 15.461], [4.651, 2.519, 17.826], [4.888, 4.29, 22.002], [6.323, 0.789, 23.533], [3.47, 2.536, 21.52], [3.516, 0.792, 23.482], [8.376, 9.515, 18.823], [8.721, 2.544, 21.523], [2.689, 5.815, 14.182], [6.003, 9.541, 21.714], [10.428, 4.315, 19.992], [1.543, 1.016, 12.493], [9.66, 7.6, 13.913], [5.631, 9.883, 17.718], [7.842, 7.156, 14.786], [6.496, 0.63, 16.015], [1.689, 6.119, 16.209], [6.931, 3.304, 13.633], [2.416, 7.252, 11.646], [5.343, 0.68, 19.912], [6.513, 2.624, 19.39], [2.752, 6.26, 18.239], [7.899, 4.192, 18.808], [8.153, 1.699, 14.554], [1.133, 4.178, 13.631], [0.271, 5.94, 12.673], [0.234, 0.539, 14.456], [1.624, 9.879, 15.696], [3.057, 4.22, 16.43], [5.656, 2.81, 11.398]]}, "notes_on_the_results": {"known_limit": "Where our DFT code holds a lanthanide's 4f shell in the core, it uses pslibrary's PAW files with an added f projector. That projector was set by agreement with VASP, so a repeat in VASP isn't wholly independent. "}, "run_times": ["melt and quench of 2 cells with the learned potential PET-MAD, 64 runs (164 atoms): 2,140 to 5,360 s each on 4 vCPUs (AMD EPYC, Intel Xeon).", "r²SCAN relaxation in our DFT code, 128 runs (164 atoms): 125 to 1,209 s each on 16 vCPUs (AMD EPYC, Intel Xeon).", "HSE06 single point in our DFT code, 4 runs (164 atoms): 485 to 1,834 s each on 16 vCPUs (AMD EPYC, Intel Xeon)."]}